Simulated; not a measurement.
{"series": "surface segregation, as the dopant changes (its sublattice: cation sites; crystal: AlN; face: (0001)-2×2 with metal adatoms; cover: none)", "what_changes": "the dopant", "about": "These values are gathered from the members' own records, and the series may have further members that aren't given here. A pair of members is compared in the methods that have both. The methods disagree on it if two put it in opposite orders, each by more than any stated margin, and it's otherwise too close to tell if one is within that margin. Signs are counted likewise. A percentage is null where the mean size is within the margin. Agreement between methods doesn't show that they're right.", "quantities": [{"quantity": "the segregation energy from a deep layer to the lowest site in the outermost layer of the atoms that it replaces, with any cover left in place, in eV", "methods_and_checks": ["Plane-wave PAW DFT on slabs in the DFT code, with no zero-point terms. The structures were relaxed with r²SCAN+rVV10, and any other method is a single point on those. This sort of step missed our check against measurements. Against 6 measured segregation enthalpies on Si(001) and Ge(001), r²SCAN+rVV10 was off by 0.29 eV on average (53% of their mean size), and too low in 4. On the same structures the error was 0.30 eV (53%) in HSE06-D3(BJ), 0.26 eV (47%) in rev-vdW-DF2, 0.28 eV (51%) in RPBE. Of 9 differences over 0.3 eV between those cases, r²SCAN+rVV10 had the right sign in 8, and was off by 0.39 eV (72%) on average. The references are all one laboratory's, from growth that may not have reached equilibrium, and no compound was checked. RPBE has no dispersion term, so can put a state that dispersion binds, as it does a large adsorbed molecule, far too high. The methods' agreement is therefore also counted without it. "], "members": [{"member": "B", "r²SCAN+rVV10": -1.73, "HSE06-D3(BJ)": -1.69, "rev-vdW-DF2": -1.25, "RPBE": -1.21, "ωB97M-V": -1.8}, {"member": "Sc", "note": "Its own record lists a doubt.", "r²SCAN+rVV10": 0.64, "HSE06-D3(BJ)": 0.76, "rev-vdW-DF2": 0.58, "RPBE": 0.44, "ωB97M-V": 0.41}], "agreement": {"margin": 0.03, "all methods but RPBE": {"on_each_member's_sign": {"agree": 2, "disagree": 0}, "on_each_pair's_order": {"agree": 1, "disagree": 0}}, "all methods": {"on_each_member's_sign": {"agree": 2, "disagree": 0}, "on_each_pair's_order": {"agree": 1, "disagree": 0}}, "HSE06-D3(BJ) against r²SCAN+rVV10": {"on_each_member's_sign": {"agree": 2, "disagree": 0}, "on_each_pair's_order": {"agree": 1, "disagree": 0}, "mean_difference": 0.08, "mean_absolute_difference_as_percent_of_the_mean_size": 6.8, "mean_absolute_difference_in_changes_between_members_as_percent_of_their_mean_size": 3.4}, "rev-vdW-DF2 against r²SCAN+rVV10": {"on_each_member's_sign": {"agree": 2, "disagree": 0}, "on_each_pair's_order": {"agree": 1, "disagree": 0}, "mean_difference": 0.21, "mean_absolute_difference_as_percent_of_the_mean_size": 22.8, "mean_absolute_difference_in_changes_between_members_as_percent_of_their_mean_size": 22.8}, "ωB97M-V against r²SCAN+rVV10": {"on_each_member's_sign": {"agree": 2, "disagree": 0}, "on_each_pair's_order": {"agree": 1, "disagree": 0}, "mean_difference": -0.15, "mean_absolute_difference_as_percent_of_the_mean_size": 12.7, "mean_absolute_difference_in_changes_between_members_as_percent_of_their_mean_size": 6.8}, "RPBE against r²SCAN+rVV10": {"on_each_member's_sign": {"agree": 2, "disagree": 0}, "on_each_pair's_order": {"agree": 1, "disagree": 0}, "mean_difference": 0.16, "mean_absolute_difference_as_percent_of_the_mean_size": 30.4, "mean_absolute_difference_in_changes_between_members_as_percent_of_their_mean_size": 30.4}}}, {"quantity": "the segregation energy from a deep layer to the lowest site in the second outermost layer of the atoms that it replaces, with any cover left in place, in eV", "methods_and_checks": ["Plane-wave PAW DFT on slabs in the DFT code, with no zero-point terms. The structures were relaxed with r²SCAN+rVV10, and any other method is a single point on those. This sort of step missed our check against measurements. Against 6 measured segregation enthalpies on Si(001) and Ge(001), r²SCAN+rVV10 was off by 0.29 eV on average (53% of their mean size), and too low in 4. On the same structures the error was 0.30 eV (53%) in HSE06-D3(BJ), 0.26 eV (47%) in rev-vdW-DF2, 0.28 eV (51%) in RPBE. Of 9 differences over 0.3 eV between those cases, r²SCAN+rVV10 had the right sign in 8, and was off by 0.39 eV (72%) on average. The references are all one laboratory's, from growth that may not have reached equilibrium, and no compound was checked. RPBE has no dispersion term, so can put a state that dispersion binds, as it does a large adsorbed molecule, far too high. The methods' agreement is therefore also counted without it. "], "members": [{"member": "B", "r²SCAN+rVV10": -0.84, "HSE06-D3(BJ)": -0.83, "rev-vdW-DF2": -0.86, "RPBE": -0.96, "ωB97M-V": -0.84}, {"member": "Sc", "note": "Its own record lists a doubt.", "r²SCAN+rVV10": -1.78, "HSE06-D3(BJ)": -1.67, "rev-vdW-DF2": -1.57, "RPBE": -1.66, "ωB97M-V": -1.72}], "agreement": {"margin": 0.03, "all methods but RPBE": {"on_each_member's_sign": {"agree": 2, "disagree": 0}, "on_each_pair's_order": {"agree": 1, "disagree": 0}}, "all methods": {"on_each_member's_sign": {"agree": 2, "disagree": 0}, "on_each_pair's_order": {"agree": 1, "disagree": 0}}, "HSE06-D3(BJ) against r²SCAN+rVV10": {"on_each_member's_sign": {"agree": 2, "disagree": 0}, "on_each_pair's_order": {"agree": 1, "disagree": 0}, "mean_difference": 0.06, "mean_absolute_difference_as_percent_of_the_mean_size": 4.6, "mean_absolute_difference_in_changes_between_members_as_percent_of_their_mean_size": 10.6}, "rev-vdW-DF2 against r²SCAN+rVV10": {"on_each_member's_sign": {"agree": 2, "disagree": 0}, "on_each_pair's_order": {"agree": 1, "disagree": 0}, "mean_difference": 0.095, "mean_absolute_difference_as_percent_of_the_mean_size": 8.8, "mean_absolute_difference_in_changes_between_members_as_percent_of_their_mean_size": 24.5}, "ωB97M-V against r²SCAN+rVV10": {"on_each_member's_sign": {"agree": 2, "disagree": 0}, "on_each_pair's_order": {"agree": 1, "disagree": 0}, "mean_difference": 0.03, "mean_absolute_difference_as_percent_of_the_mean_size": 2.3, "mean_absolute_difference_in_changes_between_members_as_percent_of_their_mean_size": 6.4}, "RPBE against r²SCAN+rVV10": {"on_each_member's_sign": {"agree": 2, "disagree": 0}, "on_each_pair's_order": {"agree": 1, "disagree": 0}, "mean_difference": 0.0, "mean_absolute_difference_as_percent_of_the_mean_size": 9.2, "mean_absolute_difference_in_changes_between_members_as_percent_of_their_mean_size": 25.5}}}]}